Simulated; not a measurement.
{"formula": "Ce3Pr4PmN8", "space_group": "R-3m", "property": "band gap", "method": {"name": "HSE06, without phonons or spin–orbit coupling", "program": "our DFT code", "known_error": "In our tests HSE06 left no gap in two magnets that are measured to have one of about 1 eV or more."}, "notes": ["The calculation keeps the crystal's symmetry, so it could miss a gap that needs orbitals or charges to order, or atoms to pair.", "The remaining notes are on the crystal's structure and ground state.", "Pr and Pm are calculated as trivalent, with their 4f electrons held in the core, so those moments and levels are left out. Their PAW files are pslibrary's, regenerated with an added f projector that was set by agreement with VASP.", "r²SCAN leaves the 4f electron of trivalent Ce at the Fermi level, which can make an insulator a metal. A partly filled 4f shell has several states in r²SCAN, and a calculation can end in one that is up to 0.1 eV per atom above the lowest.", "r²SCAN can give a metal moments that are too large, or that the real one lacks, and can choose the wrong order."], "caution": "Some of these results are doubtful; see the notes after them.", "values": {"band_gap_eV": 0.0, "sizes_of_the_largest_moments_within_atomic_spheres_μB": {"Ce": 0.84}}, "structure": {"cell": {"a": 7.264, "c": 17.82}, "sites": [["Ce", "9d", 0.5, 0, 0.5], ["Pr", "3a", 0, 0, 0], ["Pr", "9e", 0.5, 0, 0], ["Pm", "3b", 0, 0, 0.5], ["N", "6c", 0, 0, 0.2455], ["N", "18h", 0.1644, 0.8356, 0.0875]], "relaxed_in": "r²SCAN", "starting_structure": "a calculated one from the Alexandria database"}, "ground_state": {"method": "r²SCAN", "program": "our DFT code", "energy_above_hull_meV_per_atom": 2, "band_gap_eV": 0.0, "magnetic_order_without_the_4f_moments_of_Pr_and_Pm": "antiferromagnetic", "kind_of_order_is_decided_in_this_method": false}, "notes_on_the_results": {"notes": ["HSE06's state is the lower of two that were found with the d or f orbitals filled differently, by 36 meV per atom.", "HSE06's run for the gap ends with other moments than the ground state's: the net moment per formula unit goes from 0.00 to 0.46 μB.", "The remaining notes are on the crystal's structure and ground state.", "The magnetic order is undecided, since the lowest states are too close to rank with confidence."]}, "run_times": {"this_property": ["Our DFT code, HSE06 single point with band energies, 2 runs (32 atoms, 32 k-points, bands at 3 k-points, spin-polarised): 13 to 67 min each on 32 vCPUs (Intel Xeon).", "Our DFT code, PBEsol+U single point, 2 runs (32 atoms, 4 k-points, spin-polarised): 47 s to 18 min each on 4 vCPUs (Intel Xeon).", "Our DFT code, PBEsol+U search for the lowest filling of the orbitals (32 atoms, 4 k-points, spin-polarised, light settings): 7.8 min on 16 vCPUs (Intel Xeon).", "Together these used 46 vCPU-hours."]}}